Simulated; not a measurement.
{"material": "amorphous SiO₂/largely crystalline HfO₂ with an oxide layer of 50% Dy and 50% Nd", "family": "dipole layers between amorphous silica and largely crystalline hafnia", "design": {"dopant": "Dy", "codopant": "Nd", "share": 50}, "added_cations_1e14_per_cm2": {"Dy": 3.63, "Nd": 3.63}, "method": "Learned potentials made this structure. NEP89 quenched the two films, and PET-MAD relaxed them, and then, with every mass set to 25 u, melted the middle of the stack at 5000 K, held it at 3200 K for 4.5 ps, cooled it to 1400 K in 9 ps and then to 100 K, and relaxed it. r²SCAN in our DFT code at 500 eV (PAW, Γ point, dipole correction) then relaxed it for up to 12 steps, towards 0.12 eV/Å. Atoms tagged 0 stayed where the potentials put them, and those tagged 2 moved as one body. The undoped stacks' and crystalline oxides' values were calculated beforehand in our DFT code, with the same PAW files. A threshold shift is the vacuum step of a blank, which is the same stack with a layer of HfO₂, less this stack's. The learned potential is poor for open 4f shells, so it melted Y in place of Dy, and only the DFT relaxation tells the two apart. There Dy is trivalent, with its 4f electrons held in the core, so their levels are left out of the gap. The learned potential is poor for open 4f shells, so it melted La in place of Nd, and only the DFT relaxation tells the two apart. There Nd is trivalent, with its 4f electrons held in the core, so their levels are left out of the gap.", "check_against_measurements": "This method missed its check: for six elements, differences between mean shifts were 0.32 V off, where 0.25 was allowed and predicting no change gives 0.44. That supports a large change's direction, and not its size. The other quantities are unchecked. Measured with Dy alone, in other stacks: about −0.25 V from a 1 nm cap, of which an unknown share reached the interface (Van Elshocht et al., Journal of Vacuum Science and Technology B 27, 209, 2009). No measured shift was compared for Nd.", "limits": "There is no silicon channel, gate metal or fixed charge, and the layer was put at the interface by hand. The potentials have no explicit long-range electrostatics. PET-MAD's energies favour large dipoles more than r²SCAN's do, so it probably exaggerates differences between layers. The slab's free faces can set its gap. The melt's height is fixed by an assumed volume for each oxide, which the added thickness mostly repeats.", "note": "This is one small glass. Its step scatters from glass to glass by 0.6 to 1.2 V, depending on the layer, so only the mean of many is a prediction. A state's shares are as our DFT code divides it among the atoms, and another division would give other shares.", "caution": "Some of these results are doubtful; see the notes after them.", "zero_of_the_shifts": "The blank only adds HfO₂ to HfO₂, which should shift nothing, yet its vacuum step lies 0.26 ± 0.05 V from that of the stack with no layer, for an unknown cause. So the zero of these shifts is unsure by about that much, and those from the blank were mostly more negative than the measured ones.", "threshold_shift_of_all_cells_V": {"mean": -0.592, "standard_error": 0.069, "cells": 128, "mean_from_the_stack_with_no_layer": -0.327}, "r2SCAN": {"vacuum_step_hafnia_less_silica_eV": -1.793, "slab_gap_eV": 3.208, "highest_filled_state_shares": {"O": 0.95, "Si": 0.02, "Hf": 0.01, "Nd": 0.01, "Dy": 0.01}, "lowest_empty_state_shares": {"O": 0.43, "Si": 0.0, "Hf": 0.56, "Nd": 0.0, "Dy": 0.0}, "threshold_shift_V": 0.118, "largest_force_left_eV_per_angstrom": 0.094, "dopants": {"Dy": {"effective_coordination_number": 5.54, "oxygen_bond_angstrom": 2.281, "share_of_its_oxygens_on_Si": 0.12, "share_of_its_oxygens_on_Hf": 0.92}, "Nd": {"effective_coordination_number": 5.42, "oxygen_bond_angstrom": 2.39, "share_of_its_oxygens_on_Si": 0.22, "share_of_its_oxygens_on_Hf": 0.83}}, "Si_O_Si_bridges": 44, "oxygens_on_one_Si": 8, "O_O_bonds": 0}, "structure_from_the_learned_potentials": {"cell_angstrom": [10.5, 10.5, 30.0], "elements": "O O O Si O O O Si Si Si O O O O Si O O O O O O O O O O Si Si O O O Si Si O Si O O Si O O O Si Si Si O Si O O Si O O O O O O O O Si O Si O O Si Si O Si O Si Si O Si O O O Hf O O Hf O O Hf O O O Hf O O Hf Hf Hf O O Hf Hf O O O Hf Hf O O O O O O O Hf O Hf Hf Hf O O O O O O O Hf O O Hf O O Hf O Hf O O O Hf Hf O Hf O O O O O O O O Hf Hf O O O Nd O O O O O Dy O Dy O O O Nd O Nd Dy Nd Dy", "tags": "10011101101011011000001010011010111000100000101001110010001011000011011122122111111212222111221121222212211112121222111122112111111121211222212111111111111111111111", "positions_angstrom": [[6.932, 9.944, 9.992], [8.244, 7.063, 5.485], [1.873, 1.411, 7.304], [2.336, 5.17, 11.574], [9.821, 5.89, 14.435], [2.287, 6.413, 10.539], [1.326, 9.439, 7.573], [7.341, 6.341, 11.296], [10.071, 2.553, 9.988], [7.905, 9.722, 8.78], [3.642, 5.21, 12.521], [9.821, 8.393, 6.763], [3.479, 8.968, 13.199], [2.893, 9.604, 15.9], [4.308, 3.884, 6.694], [1.142, 5.18, 12.677], [5.091, 3.596, 10.82], [9.495, 9.501, 9.11], [7.973, 9.884, 5.57], [5.726, 4.216, 5.97], [7.394, 2.097, 5.837], [3.8, 10.243, 7.798], [5.683, 9.464, 15.43], [7.485, 3.846, 7.887], [7.548, 5.937, 9.739], [7.238, 3.66, 6.274], [0.405, 1.994, 7.054], [8.239, 3.712, 14.145], [5.898, 5.876, 11.808], [1.698, 5.361, 8.04], [4.085, 10.389, 12.776], [2.68, 9.256, 8.421], [2.612, 3.97, 10.472], [1.688, 0.479, 10.937], [9.15, 1.77, 11.094], [7.784, 0.582, 7.9], [1.443, 4.853, 6.51], [3.001, 4.612, 5.999], [9.799, 0.997, 13.745], [8.394, 4.509, 5.495], [8.338, 4.94, 8.745], [3.43, 1.327, 7.694], [1.965, 6.646, 8.979], [0.536, 7.417, 9.036], [6.948, 9.497, 11.52], [4.382, 4.26, 8.297], [9.392, 4.064, 9.774], [0.031, 8.687, 8.166], [7.431, 8.528, 7.742], [2.242, 9.87, 9.873], [1.066, 1.934, 10.455], [5.543, 9.956, 12.092], [0.649, 3.451, 6.417], [0.347, 5.81, 5.706], [7.312, 7.932, 11.555], [4.195, 2.248, 6.606], [9.213, 5.822, 6.022], [9.158, 5.789, 7.648], [5.079, 4.525, 12.163], [9.852, 1.128, 6.173], [8.395, 8.91, 16.083], [0.947, 5.578, 14.311], [8.248, 0.815, 6.346], [3.086, 7.684, 8.361], [8.273, 8.459, 6.327], [10.147, 2.132, 8.449], [8.455, 5.268, 13.808], [3.949, 3.44, 9.676], [3.798, 1.894, 9.166], [9.568, 0.624, 12.207], [0.393, 10.316, 11.697], [2.97, 0.724, 11.898], [9.21, 0.952, 22.239], [5.287, 9.788, 22.94], [5.734, 2.172, 20.398], [4.013, 2.646, 24.137], [5.486, 6.109, 22.627], [2.882, 2.205, 19.919], [9.584, 7.669, 21.849], [2.092, 4.104, 20.231], [9.051, 5.358, 19.254], [6.098, 4.864, 19.302], [4.798, 1.151, 17.935], [2.906, 7.671, 23.884], [9.551, 0.741, 19.273], [1.118, 4.322, 22.444], [5.38, 2.576, 22.597], [7.84, 0.909, 23.775], [0.449, 6.318, 22.427], [7.225, 5.992, 14.686], [7.94, 2.817, 19.46], [7.762, 0.773, 20.32], [2.666, 4.325, 23.747], [3.467, 9.626, 24.332], [8.954, 3.858, 21.943], [7.091, 6.713, 21.369], [0.048, 2.52, 22.704], [1.186, 0.944, 19.452], [6.086, 8.057, 23.429], [6.935, 5.896, 24.124], [3.872, 4.229, 22.102], [6.401, 4.294, 22.22], [7.69, 4.24, 16.892], [8.8, 9.43, 23.738], [1.212, 8.266, 22.974], [4.356, 0.789, 19.821], [2.978, 1.955, 15.844], [4.425, 0.534, 15.936], [4.837, 6.101, 18.151], [8.061, 7.53, 23.299], [4.522, 0.881, 13.949], [9.209, 2.579, 24.257], [3.696, 6.982, 16.692], [1.535, 2.655, 24.309], [1.637, 6.08, 24.188], [1.19, 0.663, 22.769], [5.281, 9.641, 20.722], [0.096, 6.634, 18.924], [0.032, 6.707, 16.957], [6.58, 7.215, 17.924], [10.298, 9.759, 22.176], [3.94, 7.699, 22.226], [7.968, 9.427, 21.082], [1.808, 7.953, 16.573], [6.224, 10.466, 24.515], [7.683, 4.636, 20.398], [7.161, 10.162, 18.755], [0.772, 9.639, 20.497], [9.008, 8.015, 18.78], [6.751, 8.298, 19.741], [6.493, 3.848, 15.234], [0.532, 9.557, 17.087], [7.972, 4.222, 23.622], [9.106, 1.049, 16.535], [6.503, 0.848, 22.21], [4.776, 7.375, 19.696], [1.104, 1.936, 17.693], [6.734, 2.661, 24.105], [9.365, 5.955, 23.635], [3.89, 0.85, 22.261], [4.091, 5.937, 24.146], [9.141, 9.816, 17.713], [2.766, 1.045, 23.908], [5.542, 3.803, 13.483], [8.166, 10.217, 12.342], [2.818, 10.18, 19.217], [7.641, 0.289, 14.864], [0.583, 2.537, 20.666], [0.949, 4.552, 18.626], [1.306, 4.353, 15.302], [3.486, 4.685, 18.902], [1.417, 6.226, 20.663], [6.044, 2.997, 18.143], [1.756, 6.932, 14.744], [2.82, 8.295, 20.3], [1.891, 7.553, 18.533], [4.96, 4.427, 16.647], [8.452, 5.654, 12.231], [1.014, 0.805, 15.522], [6.23, 1.968, 15.889], [4.552, 7.685, 14.598], [8.285, 6.782, 16.596], [9.579, 3.194, 17.816], [2.622, 3.78, 16.903]]}, "structure_after_r2SCAN": {"cell_angstrom": [10.5, 10.5, 30.0], "elements": "O O O Si O O O Si Si Si O O O O Si O O O O O O O O O O Si Si O O O Si Si O Si O O Si O O O Si Si Si O Si O O Si O O O O O O O O Si O Si O O Si Si O Si O Si Si O Si O O O Hf O O Hf O O Hf O O O Hf O O Hf Hf Hf O O Hf Hf O O O Hf Hf O O O O O O O Hf O Hf Hf Hf O O O O O O O Hf O O Hf O O Hf O Hf O O O Hf Hf O Hf O O O O O O O O Hf Hf O O O Nd O O O O O Dy O Dy O O O Nd O Nd Dy Nd Dy", "tags": "10011101101011011000001010011010111000100000101001110010001011000011011122122111111212222111221121222212211112121222111122112111111121211222212111111111111111111111", "positions_angstrom": [[6.956, 9.95, 10.001], [8.244, 7.063, 5.485], [1.873, 1.411, 7.304], [2.395, 5.133, 11.546], [9.933, 5.533, 14.46], [2.277, 6.384, 10.534], [1.326, 9.439, 7.573], [7.444, 6.309, 11.327], [10.069, 2.543, 9.996], [7.905, 9.722, 8.78], [3.729, 5.288, 12.463], [9.821, 8.393, 6.763], [3.347, 8.884, 13.046], [3.04, 9.198, 15.793], [4.308, 3.884, 6.694], [1.221, 4.997, 12.643], [5.159, 3.62, 10.797], [9.495, 9.501, 9.11], [7.973, 9.884, 5.57], [5.726, 4.216, 5.97], [7.394, 2.097, 5.837], [3.8, 10.243, 7.798], [5.778, 9.144, 15.162], [7.485, 3.846, 7.887], [7.549, 5.918, 9.757], [7.238, 3.66, 6.274], [0.405, 1.994, 7.054], [8.28, 3.458, 13.824], [6.055, 5.806, 11.955], [1.698, 5.361, 8.04], [4.049, 10.269, 12.674], [2.68, 9.256, 8.421], [2.675, 3.936, 10.473], [1.681, 0.478, 10.915], [9.182, 1.773, 11.152], [7.784, 0.582, 7.9], [1.443, 4.853, 6.51], [3.001, 4.612, 5.999], [9.885, 0.782, 13.803], [8.394, 4.509, 5.495], [8.338, 4.94, 8.745], [3.43, 1.327, 7.694], [1.965, 6.646, 8.979], [0.536, 7.417, 9.036], [6.951, 9.449, 11.51], [4.382, 4.26, 8.297], [9.386, 4.051, 9.77], [0.031, 8.687, 8.166], [7.431, 8.528, 7.742], [2.233, 9.86, 9.863], [1.074, 1.941, 10.443], [5.483, 9.766, 11.992], [0.649, 3.451, 6.417], [0.347, 5.81, 5.706], [7.4, 7.905, 11.543], [4.195, 2.248, 6.606], [9.213, 5.822, 6.022], [9.158, 5.789, 7.648], [5.138, 4.488, 12.181], [9.852, 1.128, 6.173], [8.59, 8.481, 16.03], [1.069, 5.321, 14.28], [8.248, 0.815, 6.346], [3.086, 7.684, 8.361], [8.273, 8.459, 6.327], [10.147, 2.132, 8.449], [8.568, 5.032, 13.712], [4.002, 3.427, 9.672], [3.798, 1.894, 9.166], [9.582, 0.589, 12.235], [0.379, 10.293, 11.643], [2.984, 0.716, 11.845], [9.385, 0.455, 22.144], [5.461, 9.292, 22.845], [5.902, 1.687, 20.319], [4.187, 2.149, 24.042], [5.66, 5.612, 22.532], [3.059, 1.722, 19.785], [9.761, 7.175, 21.749], [2.274, 3.622, 20.132], [9.242, 4.857, 19.194], [6.287, 4.402, 19.163], [4.994, 0.721, 17.797], [3.08, 7.175, 23.788], [9.717, 0.273, 19.239], [1.293, 3.825, 22.349], [5.554, 2.079, 22.502], [8.014, 0.412, 23.68], [0.623, 5.821, 22.332], [7.369, 5.651, 14.684], [8.087, 2.335, 19.391], [7.911, 0.286, 20.258], [2.84, 3.828, 23.651], [3.641, 9.13, 24.237], [9.125, 3.367, 21.852], [7.258, 6.204, 21.261], [0.222, 2.023, 22.609], [1.364, 0.444, 19.321], [6.26, 7.56, 23.334], [7.109, 5.4, 24.029], [4.047, 3.732, 22.006], [6.575, 3.798, 22.125], [7.929, 3.718, 16.747], [8.974, 8.933, 23.642], [1.386, 7.77, 22.879], [4.539, 0.33, 19.668], [3.045, 1.532, 15.815], [4.567, 0.195, 15.78], [4.999, 5.661, 18.005], [8.236, 7.034, 23.203], [4.552, 0.707, 13.857], [9.383, 2.082, 24.162], [3.866, 6.589, 16.549], [1.71, 2.158, 24.214], [1.811, 5.584, 24.093], [1.364, 0.166, 22.674], [5.426, 9.162, 20.615], [0.283, 6.156, 18.862], [0.239, 6.324, 16.909], [6.754, 6.753, 17.834], [10.472, 9.262, 22.08], [4.114, 7.202, 22.13], [8.105, 8.93, 21.019], [1.996, 7.564, 16.575], [6.398, 9.969, 24.42], [7.827, 4.169, 20.304], [7.33, 9.684, 18.682], [0.951, 9.146, 20.407], [9.164, 7.525, 18.708], [6.908, 7.803, 19.65], [6.659, 3.486, 15.094], [0.746, 9.185, 17.173], [8.147, 3.726, 23.527], [9.266, 0.605, 16.546], [6.678, 0.351, 22.115], [4.948, 6.887, 19.598], [1.23, 1.507, 17.611], [6.908, 2.165, 24.01], [9.539, 5.458, 23.539], [4.064, 0.353, 22.166], [4.266, 5.44, 24.051], [9.302, 9.358, 17.692], [2.94, 0.548, 23.813], [5.467, 3.685, 13.494], [8.138, 10.212, 12.36], [3.006, 9.7, 19.091], [7.834, -0.143, 14.886], [0.771, 2.04, 20.566], [1.121, 4.079, 18.519], [1.542, 4.106, 15.217], [3.651, 4.257, 18.811], [1.597, 5.718, 20.581], [6.264, 2.547, 17.984], [1.855, 6.705, 14.666], [3.026, 7.848, 20.233], [2.098, 7.056, 18.498], [5.157, 3.987, 16.573], [8.62, 5.666, 12.215], [1.118, 0.363, 15.542], [6.405, 1.561, 15.709], [4.409, 7.48, 14.373], [8.484, 6.344, 16.535], [9.741, 2.705, 17.861], [2.752, 3.382, 16.818]]}, "notes_on_the_results": {"known_limit": "Where our DFT code holds a lanthanide's 4f shell in the core, it uses pslibrary's PAW files with an added f projector. That projector was set by agreement with VASP, so a repeat in VASP isn't wholly independent. "}, "run_times": ["melt and quench of 2 cells with the learned potential PET-MAD, 64 runs (164 atoms): 3,372 to 6,911 s each on 4 vCPUs (AMD EPYC).", "r²SCAN relaxation in our DFT code, 128 runs (164 atoms): 130 to 1,704 s each on 16 vCPUs (AMD EPYC, Intel Xeon).", "HSE06 single point in our DFT code, 4 runs (164 atoms): 450 to 790 s each on 16 vCPUs (AMD EPYC)."]}